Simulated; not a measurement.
{"material": "amorphous SiO₂/largely crystalline HfO₂ with an oxide layer of 50% Ce and 50% Gd", "family": "dipole layers between amorphous silica and largely crystalline hafnia", "design": {"dopant": "Ce", "codopant": "Gd", "share": 50}, "added_cations_1e14_per_cm2": {"Ce": 3.63, "Gd": 3.63}, "method": "Learned potentials made this structure. NEP89 quenched the two films, and PET-MAD relaxed them, and then, with every mass set to 25 u, melted the middle of the stack at 5000 K, held it at 3200 K for 4.5 ps, cooled it to 1400 K in 9 ps and then to 100 K, and relaxed it. r²SCAN in VASP at 420 eV (PAW, Γ point, dipole correction) then relaxed it for up to 12 steps, towards 0.12 eV/Å. Atoms tagged 0 stayed where the potentials put them, and those tagged 2 moved as one body. A threshold shift is the vacuum step of a blank, which is the same stack with a layer of HfO₂, less this stack's. The learned potential is poor for open 4f shells, so it melted Y in place of Gd, and only the DFT relaxation tells the two apart. There Gd is trivalent, with its 4f electrons held in the core, so their levels are left out of the gap. Our DFT code has no PAW file of Eu, Gd or Yb with 4f in the core, so VASP calculated these cells. The undoped ones are our DFT code's.", "check_against_measurements": "This method missed its check: for six elements, differences between mean shifts were 0.32 V off, where 0.25 was allowed and predicting no change gives 0.44. That supports a large change's direction, and not its size. The other quantities are unchecked. No measured shift was compared for Ce. Measured with Gd alone, in other stacks: about −0.35 V from a cap of unknown dose, though +0.11 V without the gate's silicon overlayer (Caraveo-Frescas et al., Applied Physics Letters, 2012).", "limits": "There is no silicon channel, gate metal or fixed charge, and the layer was put at the interface by hand. The potentials have no explicit long-range electrostatics. PET-MAD's energies favour large dipoles more than r²SCAN's do, so it probably exaggerates differences between layers. The slab's free faces can set its gap. The melt's height is fixed by an assumed volume for each oxide, which the added thickness mostly repeats.", "note": "This is one small glass. Its step scatters from glass to glass by 0.6 to 1.2 V, depending on the layer, so only the mean of many is a prediction. A state's shares are of its weight inside VASP's PAW spheres, and another division would give other shares.", "zero_of_the_shifts": "The blank only adds HfO₂ to HfO₂, which should shift nothing, yet its vacuum step lies 0.26 ± 0.05 V from that of the stack with no layer, for an unknown cause. So the zero of these shifts is unsure by about that much, and those from the blank were mostly more negative than the measured ones.", "threshold_shift_of_all_cells_V": {"mean": -0.372, "standard_error": 0.061, "cells": 125, "mean_from_the_stack_with_no_layer": -0.116}, "r2SCAN": {"vacuum_step_hafnia_less_silica_eV": -1.885, "slab_gap_eV": 1.264, "highest_filled_state_shares": {"O": 0.96, "Si": 0.0, "Hf": 0.0, "Gd": 0.02, "Ce": 0.01}, "lowest_empty_state_shares": {"O": 0.02, "Si": 0.0, "Hf": 0.0, "Gd": 0.0, "Ce": 0.98}, "threshold_shift_V": 0.916, "largest_force_left_eV_per_angstrom": 0.282, "dopants": {"Ce": {"effective_coordination_number": 5.02, "oxygen_bond_angstrom": 2.223, "share_of_its_oxygens_on_Si": 0.4, "share_of_its_oxygens_on_Hf": 0.55}, "Gd": {"effective_coordination_number": 5.22, "oxygen_bond_angstrom": 2.258, "share_of_its_oxygens_on_Si": 0.3, "share_of_its_oxygens_on_Hf": 0.7}}, "Si_O_Si_bridges": 42, "oxygens_on_one_Si": 12, "O_O_bonds": 0}, "structure_from_the_learned_potentials": {"cell_angstrom": [10.5, 10.5, 30.0], "elements": "O O O Si O O Si O O Si Si Si O O Si Si O Si O Si O Si Si Si O O Si O Si O O O Si Si O O Si O O Si O O Si O O O O O O O O O O Si O Si Si O O Si O O O O O O O O Si O O O O Hf Hf O O O O O O O O Hf Hf O O Hf O O O Hf O O O O Hf Hf O O O O Hf O Hf O O O Hf O Hf Hf O O O O O Hf Hf Hf O O O Hf Hf O O Hf O Hf O O O Hf O Hf O O O O Hf O Hf O O O Gd Ce O O O O O O Gd O O O O Gd O O Ce Gd Ce Ce", "tags": "0110111100111100010000100000110111010111101111010000110011100111100010102121122122212112121111111122221112222122121112211221221112222211211222111111111111111111111111", "positions_angstrom": [[9.99, 1.163, 5.622], [6.518, 2.414, 12.81], [6.598, 4.13, 15.617], [6.334, 0.602, 7.412], [10.297, 8.39, 9.591], [6.866, 6.966, 12.912], [6.839, 3.722, 11.976], [2.904, 5.766, 12.607], [8.33, 4.993, 8.114], [7.31, 4.896, 9.378], [0.686, 1.592, 9.376], [3.732, 7.592, 9.578], [7.596, 0.47, 11.202], [1.002, 2.842, 10.351], [10.016, 8.405, 8.002], [2.273, 7.023, 7.232], [2.165, 5.665, 6.334], [7.282, 7.323, 11.406], [5.89, 4.426, 8.698], [10.462, 2.546, 6.411], [2.137, 4.033, 8.403], [7.879, 7.685, 6.188], [4.086, 5.255, 11.531], [8.198, 4.75, 6.497], [9.816, 9.944, 7.501], [5.176, 10.099, 6.86], [4.969, 8.501, 7.082], [7.59, 0.715, 6.393], [2.803, 1.263, 13.505], [7.115, 6.261, 10.179], [8.616, 7.689, 7.626], [4.215, 1.175, 14.253], [1.303, 6.047, 12.15], [10.154, 8.283, 11.185], [2.608, 6.528, 8.757], [7.462, 3.671, 10.454], [9.007, 10.452, 6.176], [5.208, 2.956, 17.473], [3.374, 4.099, 10.655], [9.196, 0.626, 11.45], [2.047, 2.704, 13.661], [3.49, 7.952, 6.637], [5.198, 4.324, 16.505], [0.968, 7.657, 11.939], [9.972, 0.769, 10.03], [2.868, 0.625, 11.953], [8.546, 9.016, 5.425], [0.468, 5.531, 13.413], [6.987, 0.029, 8.776], [0.841, 7.789, 7.281], [8.214, 6.169, 5.654], [1.482, 3.083, 6.05], [4.352, 6.624, 10.693], [6.465, 10.228, 10.304], [6.249, 7.796, 6.344], [5.566, 3.624, 7.299], [1.898, 4.119, 9.994], [8.927, 7.322, 11.555], [2.138, 0.734, 9.406], [2.477, 4.132, 6.818], [10.492, 2.224, 7.994], [9.526, 1.744, 12.499], [4.888, 0.234, 10.334], [3.02, 8.918, 10.217], [5.458, 4.649, 12.066], [5.664, 2.043, 7.612], [4.088, 3.887, 6.671], [4.992, 8.235, 8.67], [3.236, 0.047, 10.487], [6.736, 4.058, 6.25], [1.102, 5.368, 10.693], [9.41, 3.754, 6.067], [3.586, 0.433, 22.562], [9.129, 0.504, 20.494], [2.173, 5.689, 23.046], [4.845, 5.488, 20.371], [2.829, 9.2, 20.796], [8.794, 2.191, 24.526], [8.796, 9.187, 24.527], [2.36, 5.674, 20.921], [1.058, 0.44, 22.761], [6.309, 3.941, 22.762], [0.736, 9.19, 24.573], [9.044, 7.622, 17.082], [10.09, 0.439, 24.153], [7.837, 0.605, 18.893], [2.383, 3.98, 18.892], [2.174, 9.189, 23.047], [9.875, 9.674, 11.988], [8.795, 5.691, 24.528], [10.263, 5.604, 20.583], [8.946, 3.922, 20.412], [5.302, 0.202, 19.163], [7.918, 7.506, 18.95], [7.742, 5.685, 20.918], [7.638, 1.872, 16.643], [6.753, 9.268, 19.037], [6.356, 2.089, 18.918], [8.837, 7.434, 22.569], [3.544, 9.187, 24.52], [8.838, 0.435, 22.57], [0.736, 2.19, 24.574], [3.722, 7.254, 20.43], [2.474, 0.51, 18.794], [1.119, 5.595, 18.937], [6.31, 0.442, 22.761], [3.584, 3.937, 22.563], [1.056, 3.939, 22.758], [4.837, 7.439, 24.148], [9.494, 0.184, 14.99], [7.426, 9.19, 23.054], [2.172, 2.19, 23.046], [7.635, 9.293, 20.867], [5.984, 2.19, 24.575], [5.316, 7.926, 19.427], [1.185, 5.491, 16.881], [10.171, 2.254, 20.514], [4.837, 0.438, 24.147], [10.09, 3.939, 24.152], [8.723, 3.702, 16.886], [4.909, 2.424, 20.278], [1.059, 7.439, 22.76], [6.311, 7.441, 22.763], [3.578, 3.941, 20.486], [4.837, 3.939, 24.147], [5.984, 5.689, 24.575], [7.636, 2.18, 20.897], [9.106, 0.408, 16.928], [1.876, 7.54, 14.921], [7.424, 2.191, 23.053], [3.542, 2.188, 24.517], [3.544, 5.691, 24.518], [0.737, 5.688, 24.573], [10.09, 7.439, 24.152], [7.75, 9.223, 17.153], [9.205, 7.328, 20.519], [3.586, 7.435, 22.562], [10.28, 0.351, 18.728], [10.355, 7.275, 18.666], [8.835, 3.938, 22.57], [7.425, 5.69, 23.055], [5.984, 9.192, 24.574], [3.681, 0.608, 20.375], [5.145, 5.666, 17.348], [10.053, 4.096, 18.573], [0.045, 9.134, 16.851], [0.997, 2.253, 18.721], [0.487, 9.016, 14.504], [8.314, 5.771, 16.857], [3.966, 4.232, 15.45], [9.429, 3.984, 15.078], [2.435, 2.16, 20.928], [7.517, 3.809, 18.829], [6.622, 8.692, 10.823], [6.46, 5.874, 18.973], [10.25, 9.128, 20.604], [2.453, 7.251, 18.882], [9.285, 7.588, 15.054], [1.641, 0.298, 14.219], [0.011, 2.141, 14.294], [8.057, 4.503, 12.711], [10.266, 2.147, 16.801], [8.34, 5.802, 14.194], [6.027, 2.084, 14.793], [2.124, 5.376, 15.089], [1.235, 9.154, 18.834]]}, "structure_after_r2SCAN": {"cell_angstrom": [10.5, 10.5, 30.0], "elements": "O O O Si O O Si O O Si Si Si O O Si Si O Si O Si O Si Si Si O O Si O Si O O O Si Si O O Si O O Si O O Si O O O O O O O O O O Si O Si Si O O Si O O O O O O O O Si O O O O Hf Hf O O O O O O O O Hf Hf O O Hf O O O Hf O O O O Hf Hf O O O O Hf O Hf O O O Hf O Hf Hf O O O O O Hf Hf Hf O O O Hf Hf O O Hf O Hf O O O Hf O Hf O O O O Hf O Hf O O O Gd Ce O O O O O O Gd O O O O Gd O O Ce Gd Ce Ce", "tags": "0110111100111100010000100000110111010111101111010000110011100111100010102121122122212112121111111122221112222122121112211221221112222211211222111111111111111111111111", "positions_angstrom": [[9.99, 1.163, 5.622], [6.61, 2.447, 12.832], [6.664, 4.262, 15.523], [6.334, 0.602, 7.412], [10.273, 8.369, 9.597], [6.756, 6.98, 12.894], [6.911, 3.736, 11.958], [2.966, 5.807, 12.554], [8.33, 4.993, 8.114], [7.31, 4.896, 9.378], [0.691, 1.568, 9.352], [3.741, 7.572, 9.557], [7.601, 0.443, 11.198], [1.03, 2.801, 10.344], [10.016, 8.405, 8.002], [2.273, 7.023, 7.232], [2.165, 5.665, 6.334], [7.232, 7.337, 11.4], [5.89, 4.426, 8.698], [10.462, 2.546, 6.411], [2.137, 4.033, 8.403], [7.879, 7.685, 6.188], [4.133, 5.242, 11.488], [8.198, 4.75, 6.497], [9.816, 9.944, 7.501], [5.176, 10.099, 6.86], [4.969, 8.501, 7.082], [7.59, 0.715, 6.393], [2.815, 1.239, 13.42], [7.136, 6.26, 10.182], [8.616, 7.689, 7.626], [4.23, 1.118, 14.158], [1.339, 6.019, 12.147], [10.129, 8.276, 11.187], [2.608, 6.528, 8.757], [7.497, 3.654, 10.427], [9.007, 10.452, 6.176], [5.328, 3.113, 17.412], [3.392, 4.086, 10.641], [9.199, 0.638, 11.41], [2.111, 2.703, 13.443], [3.49, 7.952, 6.637], [5.248, 4.429, 16.391], [0.921, 7.612, 11.948], [9.971, 0.744, 9.989], [2.82, 0.511, 11.919], [8.546, 9.016, 5.425], [0.611, 5.473, 13.461], [6.987, 0.029, 8.776], [0.841, 7.789, 7.281], [8.214, 6.169, 5.654], [1.482, 3.083, 6.05], [4.403, 6.599, 10.642], [6.454, 10.227, 10.295], [6.249, 7.796, 6.344], [5.566, 3.624, 7.299], [1.911, 4.09, 9.991], [8.868, 7.389, 11.612], [2.138, 0.702, 9.363], [2.477, 4.132, 6.818], [10.492, 2.224, 7.994], [9.533, 1.802, 12.405], [4.875, 0.224, 10.322], [3.007, 8.882, 10.195], [5.503, 4.629, 12.02], [5.664, 2.043, 7.612], [4.088, 3.887, 6.671], [4.992, 8.235, 8.67], [3.228, 0.008, 10.44], [6.736, 4.058, 6.25], [1.108, 5.332, 10.701], [9.41, 3.754, 6.067], [3.774, 0.528, 22.406], [9.298, 0.596, 20.358], [2.361, 5.784, 22.891], [4.974, 5.585, 20.182], [2.979, 9.298, 20.652], [8.982, 2.286, 24.37], [8.984, 9.282, 24.372], [2.521, 5.771, 20.788], [1.246, 0.535, 22.606], [6.497, 4.036, 22.606], [0.924, 9.285, 24.418], [9.168, 7.719, 16.987], [10.278, 0.534, 23.998], [7.997, 0.673, 18.794], [2.536, 4.11, 18.752], [2.362, 9.284, 22.891], [9.916, 9.7, 11.971], [8.983, 5.786, 24.373], [10.422, 5.707, 20.47], [9.102, 4.029, 20.285], [5.467, 0.304, 19.048], [8.072, 7.634, 18.841], [7.906, 5.789, 20.767], [7.677, 1.973, 16.669], [6.9, 9.368, 18.925], [6.524, 2.168, 18.791], [9.025, 7.529, 22.413], [3.732, 9.282, 24.364], [9.026, 0.53, 22.415], [0.923, 2.285, 24.419], [3.87, 7.352, 20.287], [2.64, 0.587, 18.651], [1.266, 5.705, 18.831], [6.498, 0.537, 22.605], [3.772, 4.032, 22.408], [1.244, 4.034, 22.603], [5.025, 7.534, 23.993], [9.487, 0.318, 14.9], [7.614, 9.286, 22.898], [2.36, 2.286, 22.89], [7.798, 9.387, 20.748], [6.171, 2.285, 24.419], [5.465, 8.034, 19.313], [1.292, 5.64, 16.794], [10.312, 2.35, 20.36], [5.025, 0.534, 23.991], [10.278, 4.034, 23.997], [8.812, 3.796, 16.84], [5.045, 2.519, 20.118], [1.247, 7.534, 22.605], [6.499, 7.536, 22.608], [3.735, 4.037, 20.337], [5.025, 4.034, 23.992], [6.172, 5.784, 24.42], [7.795, 2.268, 20.76], [9.185, 0.51, 16.829], [2.0, 7.712, 14.803], [7.612, 2.286, 22.898], [3.73, 2.283, 24.361], [3.732, 5.786, 24.362], [0.925, 5.783, 24.417], [10.278, 7.534, 23.997], [7.864, 9.312, 17.045], [9.361, 7.416, 20.386], [3.774, 7.53, 22.406], [10.429, 0.436, 18.584], [10.5, 7.375, 18.551], [9.023, 4.033, 22.415], [7.613, 5.785, 22.9], [6.172, 9.287, 24.419], [3.833, 0.71, 20.224], [5.151, 5.83, 17.137], [10.185, 4.226, 18.458], [0.117, 9.234, 16.715], [1.16, 2.352, 18.57], [0.45, 9.117, 14.368], [8.359, 5.874, 16.847], [4.044, 4.179, 15.331], [9.378, 4.095, 15.015], [2.592, 2.258, 20.78], [7.658, 3.892, 18.739], [6.574, 8.693, 10.81], [6.591, 5.983, 18.754], [10.41, 9.226, 20.455], [2.595, 7.35, 18.755], [9.333, 7.636, 14.976], [1.649, 0.372, 14.25], [0.049, 2.328, 14.163], [8.106, 4.588, 12.648], [10.31, 2.264, 16.698], [8.2, 5.858, 14.209], [5.979, 2.126, 14.793], [2.315, 5.63, 15.04], [1.37, 9.246, 18.687]]}, "run_times": ["melt and quench of 2 cells with the learned potential PET-MAD, 64 runs (166 atoms): 2,301 to 6,951 s each on 4 vCPUs (AMD EPYC, Intel Xeon).", "r²SCAN relaxation in VASP, 128 runs (166 atoms): 1,410 to 22,341 s each on 16 vCPUs (AMD EPYC, Intel Xeon).", "HSE06 single point in VASP, 4 runs (166 atoms): 1,555 to 2,785 s each on 16 vCPUs (AMD EPYC, Intel Xeon)."]}